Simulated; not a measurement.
{"formula": "AlSb", "space_group": "F-43m", "property": "second-order optical susceptibility", "method": {"name": "r²SCAN perturbation theory to third order, for the electrons at low frequency with the ions held, on the structure from r²SCAN+rVV10", "program": "The DFT code, with our own scripts for the figures over directions", "known_error": "In our tests on CdTe, ZnGeP₂, GaAs and ZnO, whose gaps in r²SCAN are under 1.5 eV, the largest entries were 1.2, 1.2, 1.35 and 3.2 times those measured with infrared light (ZnO's by Zu et al., arXiv:2304.14532), and a smaller entry was far rougher."}, "notes": ["The response has local fields but no excitons, and keeps r²SCAN's own gap, which is about 1.5 eV on its k-mesh, though a mesh can miss the band edges.", "d is half of χ⁽²⁾, in Voigt's notation with x, y and z along a, b and c. Symmetry, and Kleinman's at low frequency, gives the entries that aren't listed, and all change sign in the inverted crystal.", "A powder's d is Kurtz and Perry's root mean square over orientations, which ignores phase matching. The largest d is a size, without its sign.", "A direction in square brackets is a lattice vector's.", "The values leave out spin–orbit coupling.", "The remaining notes are on the crystal's structure and ground state.", "The gap in r²SCAN+rVV10 is typically 20 to 30% too narrow, by our tests.", "With spin–orbit coupling a gap in r²SCAN+rVV10 is usually too narrow, so it needn't be nearer the real one than the gap without."], "values": {"powder_d_pm_per_V": 53.4, "largest_d_with_pump_and_harmonic_polarised_alike_pm_per_V": 73.0, "light_polarised_for_that_d": "along [111]", "d_pm_per_V": {"d14": 63.2}, "refractive_index": 3.186, "miller_ratio_pm_per_V": 0.07}, "measured": ["Measured: refractive index 3.445 (at 1100 nm, 300 K, transmission and reflectance).", "Measured: refractive index 3.4 (zincblende, 300 K)."], "structure": {"cell": {"a": 6.159}, "sites": [["Al", "4a", 0, 0, 0], ["Sb", "4c", 0.25, 0.25, 0.25]], "relaxed_in": "r²SCAN+rVV10", "starting_structure": "a measured one from the Crystallography Open Database"}, "ground_state": {"method": "r²SCAN+rVV10", "program": "dft", "energy_above_hull_meV_per_atom": 0, "magnetic_order": "none"}, "notes_on_the_results": {"notes": ["Miller's ratio is the powder's d over the cube of the mean linear susceptibility. The run bounds its own numerical error at 0.06 pm/V in an entry of d."]}, "run_times": {"this_property": ["r²SCAN DFPT Raman tensors and χ⁽²⁾ with their ground state (2 atoms, 6×6×6 k-mesh, 8×8×8 k-mesh for the field's response in a reduced basis): 59 s on 16 vCPUs (Intel Xeon)."]}}